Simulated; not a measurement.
{"series": "Rh adatoms at steps of Zr", "what_changes": "the step", "about": "These values are gathered from the members' own records, and the series may have further members that aren't given here. A pair of members is compared in the methods that have both. The methods disagree on it if two put it in opposite orders, each by more than any stated margin, and it's otherwise too close to tell if one is within that margin. Signs are counted likewise. A percentage is null where the mean size is within the margin. Agreement between methods doesn't show that they're right.", "quantities": [{"quantity": "barrier for hopping along the step's foot, in eV", "methods_and_checks": ["Plane-wave PAW in the DFT code. Sites and paths were searched on a learned potential that was corrected to each member's first method, and were converged in every semilocal one, while any hybrid's values are single points. The steps lie only four to six rows apart, and wider terraces weren't tried. That, the slab's thinness and its k-mesh can each move a small value by a large part of itself. A barrier for hopping is the highest saddle on the lowest route that was found from the adatom's lowest site to a copy of it, less that site's energy. Against 5 measured barriers along steps, r²SCAN+rVV10's median error is 35% (0.27 eV), and against 10 measured Ehrlich–Schwoebel barriers it is 0.15 eV (120% of their mean size), with 0.68 eV the worst. PBEsol's are 39% and 136%, and RPBE's 30% and 98%. Always guessing the median measured value would err by 18% and 0.05 eV (44%), so both miss our marks. It was noticed afterwards that one measured descent probably counts from a trap at the step's brink. Counted so, r²SCAN+rVV10's median error falls to 0.10 eV (85%), which still misses. Real steps have kinks, at which descent can be easier."], "members": [{"member": "a B step (with a triangular microfacet) of Zr(0001)", "note": "Its own record lists a doubt.", "r²SCAN+rVV10": 0.086, "RPBE": 0.049}, {"member": "an A step (with a square microfacet) of Zr(0001)", "note": "Its own record lists a doubt.", "r²SCAN+rVV10": 0.663, "RPBE": 0.579}], "agreement": {"margin": 0.02, "all methods": {"on_each_member's_sign": {"agree": 2, "disagree": 0}, "on_each_pair's_order": {"agree": 1, "disagree": 0}}}}, {"quantity": "Ehrlich–Schwoebel barrier, by a hop, in eV"}, {"quantity": "Ehrlich–Schwoebel barrier, by exchange, in eV"}, {"quantity": "energy at the step's foot, from the terrace, in eV", "methods_and_checks": ["Plane-wave PAW in the DFT code. Sites and paths were searched on a learned potential that was corrected to each member's first method, and were converged in every semilocal one, while any hybrid's values are single points. The steps lie only four to six rows apart, and wider terraces weren't tried. That, the slab's thinness and its k-mesh can each move a small value by a large part of itself. It is negative where the step's foot binds the adatom more strongly than the terrace does. It wasn't checked against measurements."], "members": [{"member": "a B step (with a triangular microfacet) of Zr(0001)", "note": "Its own record lists a doubt.", "r²SCAN+rVV10": -0.552, "RPBE": -0.294}, {"member": "an A step (with a square microfacet) of Zr(0001)", "note": "Its own record lists a doubt.", "r²SCAN+rVV10": -0.853, "RPBE": -0.541}], "agreement": {"margin": 0.02, "all methods": {"on_each_member's_sign": {"agree": 2, "disagree": 0}, "on_each_pair's_order": {"agree": 1, "disagree": 0}}}}, {"quantity": "adsorption energy at the step's foot, in eV", "methods_and_checks": ["Plane-wave PAW in the DFT code. Sites and paths were searched on a learned potential that was corrected to each member's first method, and were converged in every semilocal one, while any hybrid's values are single points. The steps lie only four to six rows apart, and wider terraces weren't tried. That, the slab's thinness and its k-mesh can each move a small value by a large part of itself. An adsorption energy is from the clean slab and the free atom, and is negative where the atom binds. Against 26 measured adsorption energies of metal atoms, nearly all on metals, r²SCAN+rVV10's median error is 26% (0.53 eV; always guessing the measured median gives 15%), and it binds too strongly in 21. That misses our mark of 10%."], "members": [{"member": "a B step (with a triangular microfacet) of Zr(0001)", "note": "Its own record lists a doubt.", "r²SCAN+rVV10": -7.069, "RPBE": -6.42}, {"member": "an A step (with a square microfacet) of Zr(0001)", "note": "Its own record lists a doubt.", "r²SCAN+rVV10": -7.375, "RPBE": -6.704}], "agreement": {"margin": 0.02, "all methods": {"on_each_member's_sign": {"agree": 2, "disagree": 0}, "on_each_pair's_order": {"agree": 1, "disagree": 0}}}}]}